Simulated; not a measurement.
{"formula": "LaGa", "space_group": "P2_12_12_1", "property": "Bader charges", "method": {"name": "r²SCAN, with Bader's analysis of the density", "program": "our DFT code", "known_error": "In our tests on over 100 crystals, our DFT code's and VASP's mean charges of an element differed by 0.01 e in the median, and by about 0.3 e at most, in perchlorates, where our DFT code's match a calculation with all the electrons."}, "notes": ["A Bader charge is not an oxidation state: in a salt it's usually smaller, and in an alloy it also counts how the atoms share the space.", "Our own script averages the atoms' charges, and gives any maximum of the density on a bond between two like atoms of a non-metal or metalloid to those atoms.", "Electrons between the atoms, as in an electride, count as an atom's unless the density has a maximum there."], "structure": {"cell": {"a": 5.972, "b": 6.192, "c": 11.55}, "sites": [["La", "4a", 0.1169, 0.0656, 0.481], ["La", "4a", 0.1473, 0.6876, 0.6796], ["Ga", "4a", 0.1308, 0.5632, 0.3973], ["Ga", "4a", 0.1658, 0.8218, 0.219]], "relaxed_in": "r²SCAN", "starting_structure": "a calculated one from the Alexandria database"}, "values": {"mean_charges_e": {"La": 1.15, "Ga": -1.15}, "mean_basin_volumes_Å3": {"La": 26.0, "Ga": 27.4}}, "ground_state": {"method": "r²SCAN", "program": "our DFT code", "energy_above_hull_meV_per_atom": 43, "magnetic_order": "none"}, "notes_on_the_results": {"notes": ["The remaining notes are on the crystal's structure and ground state.", "The crystal lies 43 meV per atom above another structure of this formula, one from the Materials Project in space group Cmcm."]}, "run_times": {"this_property": ["Our DFT code, r²SCAN single point with Bader charges (16 atoms, 216 k-points): 47 s on 16 vCPUs (Intel Xeon)."]}}